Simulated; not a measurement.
{"formula": "K2AcUS4", "space_group": "P2/m", "property": "band gap", "method": {"name": "HSE06, without phonons or spin–orbit coupling", "program": "dft", "known_error": "We have no test on such magnets, and in our tests on four magnetic dioxides of actinides HSE06 missed the measured gap by 0.3 eV on average."}, "notes": ["HSE06 with spin–orbit coupling isn't set up here for magnets.", "Spin–orbit coupling, which is left out, splits a partly filled f shell, and may change this gap markedly.", "Coordinates of k are in the reciprocal axes of the conventional cell.", "The remaining notes are on the crystal's structure and ground state.", "A partly filled 5f shell has several states in r²SCAN, and a calculation can end in one that is up to 0.1 eV per atom above the lowest, with another gap and another ranking of the magnetic orders.", "The ground state's moments on uranium are the spins alone, without the orbital moments that spin–orbit coupling brings. The real moments on uranium, and their order, may be quite different, or they may vanish.", "r²SCAN puts the filled 5f levels of uranium too high and the empty ones too low, so the real gap may be much wider than r²SCAN's.", "r²SCAN+rVV10 can choose the wrong magnetic order, or give one to a crystal that really has none."], "caution": "The crystal's structure or ground state is in some doubt; see the notes after the results.", "structure": {"cell": {"a": 7.426, "b": 4.281, "c": 7.693, "beta": 108.78}, "sites": [["K", "1a", 0, 0, 0], ["K", "1e", 0.5, 0.5, 0], ["Ac", "1f", 0, 0.5, 0.5], ["U", "1g", 0.5, 0, 0.5], ["S", "2m", 0.2514, 0, 0.717], ["S", "2n", 0.2756, 0.5, 0.2903]], "relaxed_in": "r²SCAN+rVV10", "starting_structure": "a calculated one from the Alexandria database"}, "values": {"band_gap_eV": 1.02, "gap_type": "direct", "valence_top_at": "zone-boundary point k = (0.5, 0.5, −0.5)", "conduction_bottom_at": "zone-boundary point k = (0.5, 0.5, −0.5)", "least_direct_gap_eV": 1.02, "band_gap_with_spin_orbit_eV": null}, "ground_state": {"method": "r²SCAN+rVV10", "program": "dft", "energy_above_hull_meV_per_atom": 16, "band_gap_eV": 0.15, "band_gap_with_spin_orbit_eV": 0.0, "magnetic_order": "ferromagnetic", "kind_of_order_is_decided_in_this_method": false}, "notes_on_the_results": {"notes": ["Both edges belong to the majority spin.", "The remaining notes are on the crystal's structure and ground state.", "The magnetic order is undecided, since the lowest states are too close to rank with confidence.", "The gap depends on the order: in r²SCAN+rVV10 and on the same k-points, another state, with opposed spins and no net moment, has a gap that is 0.08 eV wider."]}, "run_times": {"this_property": ["HSE06 single point with band energies, 2 runs (8 atoms, 45 k-points, bands at 9 k-points, spin-polarised): 7.6 to 21 min each on 16 vCPUs (Intel Xeon).", "PBEsol+U single point, 2 runs (8 atoms, 12 k-points, spin-polarised): 6 s to 2.0 min each on 4 vCPUs (Intel Xeon).", "PBEsol+U search for the lowest filling of the orbitals (8 atoms, 12 k-points, spin-polarised, light settings): 69 s on 4 vCPUs (Intel Xeon).", "Together these used 7.8 vCPU-hours."]}}